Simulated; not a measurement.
{"formula": "DyPt8P2", "space_group": "C2/m", "property": "plasma frequency and Fermi velocity", "method": {"name": "r²SCAN", "program": "Our DFT code and BoltzTraP2 26.3.1", "known_error": "In our tests on 28 metals, its plasma frequencies missed the measured ones by 13% in the median and were mostly too high, most of all in the magnets Fe and FeSn, at 1.7 and 2.6 times the measured."}, "notes": ["BoltzTraP2 interpolated the bands from 2431 irreducible k-points. The sums over the Fermi surface are at 300 K, without spin–orbit coupling. The plasma frequency is Drude's, unscreened. All electrons are taken to have one mean free path λ, which isn't calculated. Correlations that make electrons heavier are left out.", "The remaining notes are on the crystal's structure and ground state.", "Dy is calculated as trivalent, with its 4f electrons held in the core, so their moment and levels are left out. Its PAW file is pslibrary's, regenerated with an added f projector that was set by agreement with VASP.", "The ground state's values with spin–orbit coupling are our DFT code's without it, plus the changes that VASP finds in r²SCAN, since our DFT code can't add it with our PAW files that hold 4f electrons in the core."], "structure": {"cell": {"a": 11.897, "b": 4.015, "c": 9.368, "beta": 127.23}, "sites": [["Dy", "2a", 0, 0, 0], ["Pt", "4i", 0.0238, 0, 0.3695], ["Pt", "4i", 0.2807, 0, 0.9164], ["Pt", "4i", 0.3226, 0, 0.6542], ["Pt", "4i", 0.3329, 0, 0.3464], ["P", "4i", 0.4422, 0, 0.2102]], "relaxed_in": "r²SCAN", "starting_structure": "a calculated one from the Materials Project"}, "values": {"plasma_frequency_eV": 3.61, "rms_fermi_velocity_1e5_m_per_s": 4.44, "resistivity_times_mean_free_path_1e-16_ohm_m2": 18.8, "lowest_plasma_frequency_eV": 3.11, "highest_plasma_frequency_eV": 3.94, "resistivity_times_mean_free_path_along_best_axis_1e-16_ohm_m2": 16.7, "resistivity_times_mean_free_path_along_worst_axis_1e-16_ohm_m2": 23.4}, "ground_state": {"method": "r²SCAN", "program": "our DFT code", "energy_above_hull_meV_per_atom": 0, "magnetic_order_without_4f_moments": "none"}, "notes_on_the_results": {"notes": ["The plasma frequency is 3.94 eV at 19° from a, 3.73 along b and 3.11 at 19° from the normal to the ab plane, with a root mean square of 3.61. On their own k-mesh, these sums have 0.41 states per eV and atom at the Fermi level.", "The resistivity times λ is 16.7 × 10⁻¹⁶ Ω m² at 19° from a, 17.5 along b and 23.4 at 19° from the normal to the ab plane, with a harmonic mean of 18.8."]}, "run_times": {"this_property": ["Our DFT code, r²SCAN single point with band energies, 9 runs (11 atoms, 288 k-points): from 13 s (bands at 128 k-points) to 35 s (bands at 810 k-points) on 16 vCPUs (AMD EPYC), summing to 3.8 min.", "BoltzTraP2, band interpolation and Boltzmann transport, 4 runs (11 atoms, 6 bands): from 4 s (128 irreducible k-points) to 21 s (2,431 irreducible k-points) on 4 vCPUs (AMD EPYC), summing to 38 s.", "Together these used 63 vCPU-minutes."]}}